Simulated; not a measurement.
{"material": "Hf0.5Zr0.5O2 with B on 6.25% of the cation sites and compensating vacancies on 1.56% of the O sites, stress-free", "series": ["Hf0.5Zr0.5O2 with 2 X on cation sites and 1 anion vacancy, in a cell of 32 formula units, stress-free: the element X changes", "Fluorite oxides with 2 B on cation sites and 1 anion vacancy, in a cell of 32 formula units, stress-free: the host changes", "Hf0.5Zr0.5O2 with 2n B on cation sites and n anion vacancies, in a cell of 32 formula units, stress-free: the number n changes"], "method": "Plane-wave PAW DFT in our DFT code, with static nuclei, in a neutral periodic cell of 32 formula units, Hf15Zr15B2O63. Structures were searched with the learned potential PET-MAD, which also proposed the steps, and relaxed on r²SCAN+rVV10's forces at the k-point (¼, ¼, ¼). Values in r²SCAN, PBEsol and LDA are each relaxed again in that functional, on its own lattice, and HSE06's are single points on the r²SCAN+rVV10 structures. Energies, gaps and charges are taken on four k-points that include Γ, after a search for lower electronic states, which also tries spin in the main method, and in the others if the gap is narrow. A gap is between the last filled and the first empty level there, a defect's included. The smooth cutoff is centred at 570 eV, or 510 eV in HSE06. The cell's edges are free and its angles held. The polar phase's long axis is a, its polar and spacer layers alternate along b, and its polar axis is c. Space groups are those of the pure oxides. The starting state was tested for a plateau by relaxing its atoms further, towards 0.001 eV/Å, and then its cell if they moved, and any fall of over 0.5 meV per formula unit was kept. The reversed states and any minimum on a route weren't tested so. The cations are in one fixed quasi-random arrangement. Coordinations are Hoppe's effective ones, with their weighted bond lengths. The dopants' and vacancies' sites aren't searched again in the reversed state, so it can differ in energy. Uniform reversal is a climbing elastic band on which the rows of anions along c are held in step, as is the ions' net shift along a and b. The atoms are otherwise free. A barrier is its top over the starting state. That top wasn't tested for a second unstable direction, so a lower way may lie beside it. The polarisation is half the charge that a reversal moves along c, by Berry phases. Those phases, and the images' and the reversed state's energies, are at (¼, ¼, ¼). The steepest slope is the field along c at which the band's own path would run downhill throughout. Nothing is relaxed in a field, so it only estimates the intrinsic coercive field. Real films switch by nuclei and moving walls, at lower fields. The free path holds no atoms, and its barrier depends on the cell's size. It was searched with PET-MAD, on which its way between the saddles rests. The other methods have only the saddle that is highest in the main one.", "known_errors": ["The checks against measurements give mean differences, for r²SCAN+rVV10 unless another method is named. Our marks were set beforehand. A value's is in brackets, and changes between compositions or stresses have to be within 50% of their size, with 80% going the right way.", "The polarisation by the tetragonal route, against spontaneous ones inferred from Y-doped HfO2 films: 12% off on 3 values (mark 20%). This met our marks.", "That polarisation, against √3 times the remanent one of (111) HfO2 films with Ce, Y or Zr: 2.1 times as large on 5 values (mark 20%); the changes are 46% off; 2 of 2 go the right way. This missed our marks. A remanent value counts only the part of a film that is polar and switches.", "The steepest slope of a uniform reversal's energy against its polarisation, on the route where it's least, against the coercive fields along c of (111) HfO2 films with Ce, Y or Zr: 7.7 times as large on 5 values (mark 50%). This missed our marks. Films switch by nuclei and moving walls.", "Barriers have no measured values. Other dopants weren't checked, nor the effects of vacancies or strain.", "VASP's r²SCAN+rVV10 differs by 4% on 22 barriers (of 74 meV per formula unit on average).", "In undoped crystals, on 24 barriers (of 106 meV per formula unit on average), the differences from the RPA are 5% for r²SCAN+rVV10, 7% for r²SCAN, 5% for PBEsol, 9% for LDA and 12% for HSE06.", "The free path is searched twice, the second time harder, and the lower sound one is kept. ", "Our DFT code warns that the Berry phases' mesh is coarse, but 2×2×4 k-points changed 15 polarisations by 0.3% at most.", "Another quasi-random arrangement of the dopants changed 48 uniform barriers by 11% on average, and 37 meV per formula unit at most."], "starting_state": {"r²SCAN+rVV10": {"a_b_c_A": [5.241, 5.057, 5.054], "volume_per_cation_site_A3": 33.49, "by_element": {"B": {"coordination": 3.0, "bond_A": 1.382, "bader_charge_e": 2.42}, "Hf": {"coordination": 6.6, "bond_A": 2.126, "bader_charge_e": 2.73}, "Zr": {"coordination": 6.5, "bond_A": 2.136, "bader_charge_e": 2.68}, "O": {"coordination": 3.1, "bond_A": 2.057, "bader_charge_e": -1.37}}, "mean_anion_shifts_from_fluorite_A": {"tetragonal_along_a": 0.344, "polar_along_c": 0.251, "antipolar_along_c": 0.253}}, "gap_eV": {"r²SCAN+rVV10": 4.24, "HSE06": 5.36}}, "uniform_reversal": {"by the tetragonal structure": {"motion": "The threefold oxygens go back through their fluorite sites, and the same layers end polar.", "barrier_meV_per_formula_unit": {"r²SCAN+rVV10": 93.1, "r²SCAN": 91.0, "PBEsol": 87.8, "LDA": 85.8, "HSE06": 89.4}, "polarisation_uC_per_cm2": {"r²SCAN+rVV10": 45.9, "r²SCAN": 44.3, "PBEsol": 46.3, "LDA": 47.9}, "steepest_slope_as_a_field_there_and_back_MV_per_cm": {"r²SCAN": [54.6, 25.5], "PBEsol": [52.2, 23.5]}, "reversed_state's_energy_meV_per_formula_unit": {"r²SCAN+rVV10": 14.0, "r²SCAN": 13.1, "PBEsol": 12.6, "LDA": 13.5}, "no_field": "In r²SCAN+rVV10 and LDA the band takes another way, or is too irregular for one.", "r²SCAN+rVV10": {"tetragonal_minimum": "a distorted one, in which only 50% of the Hf and Zr that could have eight bonds keep them", "anions'_mean_travel_against_the_cations_A": 0.495, "effective_charge_of_an_anion_over_that_travel_e": -1.97, "images": {"charge_switched_uC_per_cm2": [0.0, 5.1, 10.7, 16.8, 23.9, 28.8, 34.3, 41.7, 45.6, 49.3, 52.2, 64.1, 75.0, 83.7, 91.8], "energy_meV_per_formula_unit": [0.0, 4.3, 13.7, 22.3, 26.0, 24.6, 22.3, 61.7, 56.0, 62.3, 93.2, 53.6, 42.7, 23.4, 14.0], "largest_force_left_eV_per_A": 0.05}}, "top": {"r²SCAN+rVV10": {"a_b_c_A": [5.208, 5.092, 5.082], "volume_per_cation_site_A3": 33.69, "by_element": {"B": {"coordination": 2.5, "bond_A": 1.331, "bader_charge_e": 2.4}, "Hf": {"coordination": 6.3, "bond_A": 2.119, "bader_charge_e": 2.73}, "Zr": {"coordination": 6.5, "bond_A": 2.144, "bader_charge_e": 2.69}, "O": {"coordination": 3.1, "bond_A": 2.069, "bader_charge_e": -1.37}}, "mean_anion_shifts_from_fluorite_A": {"tetragonal_along_a": 0.29, "polar_along_c": -0.033, "antipolar_along_c": -0.016}}, "gap_eV": {"r²SCAN+rVV10": 4.49, "HSE06": 5.65}}}, "with the layers changing roles": {"motion": "The spacer layers turn polar as the polar ones turn into spacers. Halfway is the Pbcn structure, or the tetragonal one where the antipolar shift vanishes.", "no_band_to_a_reversed_state": "In r²SCAN+rVV10 the reversed state relaxed to a structure nearer to the tetragonal phase. It ended 0.35 Å rms from the pure tetragonal phase, with 3 atoms over 0.7 Å from its sites, and 22% of the way to the polar phase."}, "across the cation planes": {"motion": "The threefold oxygens go on through a plane of cations, by the Pbcm structure. That moves charge the opposite way to the other two routes.", "barrier_meV_per_formula_unit": {"r²SCAN+rVV10": 227.8, "r²SCAN": 235.9, "PBEsol": 204.9, "LDA": 237.1, "HSE06": 257.6}, "polarisation_uC_per_cm2": {"r²SCAN+rVV10": 74.8, "r²SCAN": 75.9, "PBEsol": 74.9, "LDA": 75.1}, "steepest_slope_as_a_field_there_and_back_MV_per_cm": {"r²SCAN+rVV10": [32.7, 20.8], "r²SCAN": [32.5, 20.1], "PBEsol": [30.5, 51.5], "LDA": [28.9, 21.9]}, "reversed_state's_energy_meV_per_formula_unit": {"r²SCAN+rVV10": 19.1, "r²SCAN": 18.0, "PBEsol": 17.2, "LDA": 19.2}, "r²SCAN+rVV10": {"anions'_mean_travel_against_the_cations_A": 0.788, "effective_charge_of_an_anion_over_that_travel_e": -2.02, "images": {"charge_switched_uC_per_cm2": [0.0, 8.1, 18.6, 29.6, 44.9, 59.3, 76.9, 87.8, 101.7, 116.3, 129.6, 140.8, 149.6], "energy_meV_per_formula_unit": [0.0, 10.1, 51.3, 116.8, 168.6, 217.6, 227.7, 215.9, 172.8, 111.1, 62.9, 29.0, 19.1], "largest_force_left_eV_per_A": 0.07}}, "top": {"r²SCAN+rVV10": {"a_b_c_A": [5.293, 4.966, 5.031], "volume_per_cation_site_A3": 33.06, "by_element": {"B": {"coordination": 2.0, "bond_A": 1.265, "bader_charge_e": 2.37}, "Hf": {"coordination": 6.0, "bond_A": 2.106, "bader_charge_e": 2.71}, "Zr": {"coordination": 6.1, "bond_A": 2.127, "bader_charge_e": 2.67}, "O": {"coordination": 2.9, "bond_A": 2.053, "bader_charge_e": -1.36}}, "mean_anion_shifts_from_fluorite_A": {"tetragonal_along_a": 0.375, "polar_along_c": 0.657, "antipolar_along_c": 0.648}}, "gap_eV": {"r²SCAN+rVV10": 3.74, "HSE06": 4.85}}}}, "easiest_uniform_route": {"r²SCAN+rVV10": "by the tetragonal structure", "r²SCAN": "by the tetragonal structure", "PBEsol": "by the tetragonal structure", "LDA": "by the tetragonal structure", "HSE06": "by the tetragonal structure"}, "lowest_free_path_found": {"search": "PET-MAD relaxed 8 paths, towards 2 reversed states. The one that was kept, by its r²SCAN+rVV10 top, began as the route by the tetragonal structure, taken as a moving front. It has 4 high summits in PET-MAD, of which r²SCAN+rVV10 refined 1.", "barrier_meV_per_formula_unit": {"r²SCAN+rVV10": 69.3, "r²SCAN": 67.0, "PBEsol": 66.8, "LDA": 69.8, "HSE06": 65.9}, "r²SCAN+rVV10": {"barrier_eV_per_cell": 2.22, "barrier_over_the_lowest_uniform_one": 0.74, "rows_of_oxygen_at_the_top": {"under a fifth of the way": 0, "on their way": 1, "over four fifths of the way": 7}}, "top": {"r²SCAN+rVV10": {"a_b_c_A": [5.241, 5.079, 5.065], "volume_per_cation_site_A3": 33.71, "by_element": {"B": {"coordination": 2.5, "bond_A": 1.338, "bader_charge_e": 2.39}, "Hf": {"coordination": 6.5, "bond_A": 2.126, "bader_charge_e": 2.73}, "Zr": {"coordination": 6.5, "bond_A": 2.134, "bader_charge_e": 2.69}, "O": {"coordination": 3.1, "bond_A": 2.066, "bader_charge_e": -1.37}}, "mean_anion_shifts_from_fluorite_A": {"tetragonal_along_a": 0.338, "polar_along_c": -0.196, "antipolar_along_c": -0.221}}, "gap_eV": {"r²SCAN+rVV10": 4.27, "HSE06": 5.44}}}, "changes": {"from": "Hf0.5Zr0.5O2, stress-free", "the barrier to uniform reversal by the tetragonal structure, in meV per formula unit": {"r²SCAN+rVV10": 30.9, "r²SCAN": 29.9, "PBEsol": 28.6, "LDA": 28.9, "HSE06": 30.0, "methods_agree_on_the_sign": "yes"}, "the barrier to uniform reversal across the cation planes, in meV per formula unit": {"r²SCAN+rVV10": 79.6, "r²SCAN": 74.1, "PBEsol": 52.5, "LDA": 88.8, "HSE06": 76.1, "methods_agree_on_the_sign": "yes"}, "the barrier on the lowest free path found, in meV per formula unit": {"methods_agree_on_the_sign": "too close to tell", "note": "The two paths lead to different reversed states, by different routes, which the methods can rank differently."}, "the polarisation that reverses by the tetragonal structure, in μC/cm²": {"r²SCAN+rVV10": -7.9, "r²SCAN": -7.7, "PBEsol": -8.2, "LDA": -8.8, "methods_agree_on_the_sign": "yes"}, "the polarisation that reverses across the cation planes, in μC/cm²": {"r²SCAN+rVV10": 7.5, "r²SCAN": 7.4, "PBEsol": 7.9, "LDA": 8.4, "methods_agree_on_the_sign": "yes"}}, "r²SCAN+rVV10_structure_at_the_top_by_the_tetragonal_structure": {"cell_A": [[10.416, 0.0, 0.0], [0.0, 10.184, 0.0], [0.0, 0.0, 10.164]], "fractional_positions": {"B": "0.0151 0.8790 0.0317; 0.2902 0.3936 0.3119", "Hf": "0.9943 0.0212 0.5249; 0.0042 0.2493 0.7760; 0.9867 0.5056 0.5118; 0.9879 0.7563 0.2934; 0.2392 0.2556 0.5301; 0.2386 0.7501 0.5135; 0.4989 0.2534 0.2643; 0.4923 0.2668 0.7673; 0.5168 0.5181 0.0040; 0.5087 0.5263 0.4981; 0.4878 0.7614 0.2695; 0.7462 0.0346 0.7704; 0.7315 0.2468 0.0239; 0.7355 0.2588 0.5147; 0.7495 0.7676 0.0163", "Zr": "0.9922 0.2414 0.2482; 0.9918 0.4937 0.0071; 0.0123 0.7553 0.7702; 0.2506 0.0189 0.2753; 0.2473 0.0116 0.7691; 0.2364 0.2448 0.0204; 0.2494 0.5038 0.7752; 0.2777 0.7561 0.0024; 0.4967 0.0081 0.0195; 0.4936 0.0091 0.5201; 0.4949 0.7500 0.7458; 0.7473 0.0068 0.2681; 0.7603 0.5100 0.2611; 0.7529 0.5179 0.7615; 0.7565 0.7787 0.5309", "O": "0.1431 0.1220 0.1460; 0.0960 0.1341 0.3924; 0.1399 0.1256 0.6373; 0.1169 0.1323 0.8814; 0.0851 0.3624 0.1221; 0.1786 0.3825 0.3795; 0.0873 0.3749 0.6273; 0.1459 0.3772 0.8884; 0.0974 0.6387 0.4094; 0.1499 0.6368 0.6616; 0.1199 0.6306 0.9222; 0.0930 0.8428 0.1244; 0.1472 0.8791 0.3821; 0.0974 0.8829 0.6374; 0.1695 0.8673 0.8798; 0.3927 0.1320 0.1453; 0.3471 0.1473 0.3970; 0.3920 0.1276 0.6487; 0.3551 0.1200 0.8998; 0.3240 0.3653 0.1864; 0.4013 0.3910 0.3952; 0.3346 0.3631 0.6647; 0.3998 0.3768 0.9128; 0.4124 0.6413 0.1241; 0.3686 0.6564 0.3999; 0.3963 0.6147 0.6387; 0.3693 0.6245 0.8803; 0.3432 0.8874 0.1388; 0.4008 0.9058 0.3792; 0.3526 0.8730 0.6354; 0.4168 0.8687 0.8929; 0.6304 0.1238 0.1500; 0.5965 0.1350 0.3992; 0.6392 0.1451 0.6489; 0.5968 0.1421 0.8975; 0.5836 0.3710 0.1288; 0.6541 0.3787 0.3767; 0.5815 0.3865 0.6312; 0.6537 0.3905 0.8831; 0.6736 0.6129 0.1133; 0.6062 0.6251 0.3590; 0.6441 0.6392 0.6236; 0.6127 0.6462 0.8768; 0.5985 0.8700 0.1358; 0.6458 0.8790 0.3943; 0.6058 0.8911 0.6443; 0.6753 0.9059 0.9006; 0.8670 0.1346 0.1468; 0.8454 0.1319 0.3993; 0.8912 0.1481 0.6403; 0.8469 0.1632 0.8823; 0.8374 0.3901 0.1078; 0.9158 0.3935 0.3611; 0.8266 0.4113 0.6011; 0.9090 0.4118 0.8435; 0.9402 0.6174 0.1571; 0.8475 0.6412 0.3940; 0.9029 0.6451 0.6386; 0.8598 0.6507 0.8892; 0.8454 0.8593 0.1692; 0.8962 0.8873 0.4131; 0.8551 0.8940 0.6704; 0.9359 0.8847 0.9357"}}, "run_times": ["tighter r²SCAN+rVV10 relaxations of the phases in our DFT code, 12 runs (95 atoms): 53 to 588 s each on 8 vCPUs (AMD EPYC, Intel Xeon).", "one route's r²SCAN+rVV10 relaxations and elastic bands in our DFT code, with starts and steps from PET-MAD, 4 runs (95 atoms): 733 to 3,183 s each on 8 vCPUs (AMD EPYC, Intel Xeon).", "a search for paths with PET-MAD, and its r²SCAN+rVV10 saddles in our DFT code, 2 runs (95 atoms): 1,320 to 2,133 s each on 16 vCPUs (AMD EPYC, AMD EPYC 9755).", "r²SCAN+rVV10 single points in our DFT code, with a search for lower electronic states and Bader charges (95 atoms): 1,561 s on 16 vCPUs (AMD EPYC).", "the phases, bands and saddle relaxed again in r²SCAN, in our DFT code, with steps from PET-MAD (95 atoms): 1,588 s on 8 vCPUs (AMD EPYC).", "tighter r²SCAN relaxations of the phases in our DFT code (95 atoms): 238 s on 8 vCPUs (AMD EPYC).", "r²SCAN single points in our DFT code, with a search for lower electronic states (95 atoms): 454 s on 16 vCPUs (Intel Xeon).", "the phases, bands and saddle relaxed again in PBEsol, in our DFT code, with steps from PET-MAD (95 atoms): 6,381 s on 8 vCPUs (Intel Xeon).", "tighter PBEsol relaxations of the phases in our DFT code (95 atoms): 234 s on 8 vCPUs (AMD EPYC).", "PBEsol single points in our DFT code, with a search for lower electronic states (95 atoms): 72 s on 16 vCPUs (AMD EPYC).", "the phases, bands and saddle relaxed again in LDA, in our DFT code, with steps from PET-MAD (95 atoms): 2,377 s on 8 vCPUs (Intel Xeon).", "tighter LDA relaxations of the phases in our DFT code (95 atoms): 248 s on 8 vCPUs (AMD EPYC).", "LDA single points in our DFT code, with a search for lower electronic states (95 atoms): 396 s on 16 vCPUs (Intel Xeon).", "HSE06 single points in our DFT code, with a search for lower electronic states (95 atoms): 2,266 s on 16 vCPUs (Intel Xeon).", "r²SCAN+rVV10 single points in our DFT code, with a search for lower electronic states and Berry phases (95 atoms): 1,122 s on 16 vCPUs (Intel Xeon).", "r²SCAN single points in our DFT code, with a search for lower electronic states and Berry phases (95 atoms): 766 s on 16 vCPUs (AMD EPYC).", "PBEsol single points in our DFT code, with a search for lower electronic states and Berry phases (95 atoms): 246 s on 16 vCPUs (AMD EPYC).", "LDA single points in our DFT code, with a search for lower electronic states and Berry phases (95 atoms): 171 s on 16 vCPUs (AMD EPYC).", "r²SCAN+rVV10 single points in our DFT code, with a search for lower electronic states, 2 runs (95 atoms): 152 to 587 s each on 16 vCPUs (Intel Xeon)."]}